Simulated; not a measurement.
{"formula": "HfMoN2", "space_group": "Pnma", "property": "dilute substitutional solute", "of": {"solute": "Al"}, "method": {"name": "r²SCAN supercell, relaxed in a fixed cell and corrected for its strain", "program": "dft", "known_error": "In pure non-magnetic metals, plain r²SCAN missed 22 measured heats of solution by 0.13 eV on average and up to 0.5, 32 changes of volume by 0.6 Å³ and up to 3.8, with transition metals' the worst, and 18 bindings with a vacancy by 0.07 eV and up to 0.2, and all three heats at saturation were 0.3 to 0.7 eV too high; no compound was checked."}, "notes": ["One atom of Al took the place of one of Hf or Mo or N in a supercell of 96 atoms that repeats every 10.6 Å, and the atoms were relaxed in the fixed cell. Each of four unlike sites was calculated.", "An element's sites are numbered in the order in which the structure lists them.", "The values leave out spin–orbit coupling."], "structure": {"cell": {"a": 5.481, "b": 3.025, "c": 10.459}, "sites": [["Hf", "4c", 0.0896, 0.25, 0.1521], ["Mo", "4c", 0.4297, 0.25, 0.9059], ["N", "4c", 0.1575, 0.25, 0.7564], ["N", "4c", 0.2809, 0.25, 0.5026]], "relaxed_in": "r²SCAN", "starting_structure": "a calculated one from the Alexandria database"}, "values": {"replaces": "Hf", "heat_of_solution_from_its_element_eV": -0.42, "chemical_potential_of_the_replaced_atom_for_that_heat_from_its_element_eV": -2.92, "heat_of_solution_at_saturation_eV": 1.75, "change_of_volume_Å3_per_solute_atom": -1.8}, "ground_state": {"method": "r²SCAN", "program": "dft", "energy_above_hull_meV_per_atom": 15, "magnetic_order": "none"}, "notes_on_the_results": {"notes": ["Its heat of solution on Hf is −0.42 eV, counted from fcc Al (space group Fm-3m), so dissolving it gives off heat. That is for the growth of the host that favours the solute most, with a chemical potential, counted from the element at 0 K, of −2.92 eV for Hf, in equilibrium with elemental Mo, solid Hf₃N₄ from the Materials Project and solid Mo₅N₆ (structure by analogy). The heat would be −0.25 eV on Mo, 5.46 eV on N2 and 7.09 eV on N1, in the growth that favours each. At saturation the heat on Hf is 1.75 eV, with chemical potentials, counted from the elements at 0 K, of −2.17 eV for Al and −2.92 eV for Hf, in equilibrium with elemental Mo, solid Hf₃N₄ from the Materials Project, solid Mo₅N₆ (structure by analogy) and solid AlN from the Materials Project. That heat depends on how stable solid Mo₅N₆ really is, for which only a predicted structure was used. The higher the heat at saturation, the less dissolves.", "With the Al on Hf, relaxing moves the nearest atoms: 7 N by between 0.18 Å inwards and 0.14 Å outwards. The Al ends 0.49 Å off the site, and as nearest neighbours has 7 N at 1.91 to 2.86 Å. By the cell's stress and the host's bulk modulus, each atom of Al would shrink the crystal by 1.8 Å³, or 17% of a mean atom's volume. This state has no moments, and no run started with one on the solute.", "On Mo the Al would change the volume by −1.4 Å³, and has 5 N at 1.91 to 2.55 Å. On N2 it would change the volume by +13.3 Å³, and has 3 Mo at 2.36 to 2.48 Å, 3 Hf at 2.48 to 2.51 Å and 2 N at 2.68 Å. On N1 it would change the volume by +14.3 Å³, and has 2 Mo at 2.28 to 2.31 Å, 4 Hf at 2.49 Å and 1 N at 2.66 Å.", "No site between the atoms was calculated. Each cell was relaxed again after the Al had been pushed 0.3 Å off its place, so that no symmetry could hold it. That gained no more than 0.02 eV. A lower form may still have been missed. Zero-point motion and the entropy of vibrations are left out."]}, "run_times": {"this_property": ["Choice of a supercell: 2 s on 16 vCPUs (Intel Xeon).", "r²SCAN single point (16 atoms, 1,134 k-points): 3.2 min on 4 vCPUs (AMD EPYC 7R43).", "r²SCAN single point, 10 runs: from 20 s (16 atoms, 1,134 k-points) to 12 min (96 atoms, 189 k-points) on 16 vCPUs, summing to 44 min.", "r²SCAN relaxation in a fixed cell, 12 runs (96 atoms, 16 k-points): from 57 s (5 steps) to 2.7 min (9 steps) on 16 vCPUs, summing to 23 min.", "Together these used 18 vCPU-hours.", "Its runs, timed or not, include those on the perfect crystal, but not any shared ones behind its elements' energies and its competing phases."]}}